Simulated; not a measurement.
{"formula": "Fr2MgSn", "space_group": "Cmcm", "property": "Mössbauer parameters", "of": {"nucleus": "119Sn"}, "method": {"name": "r²SCAN", "program": "dft", "known_error": "In our tests its isomer shifts missed 27 measured ones by 0.12 mm/s on average, and its splittings were typically a quarter off, and too large for tin(II)."}, "notes": ["The parameters are for atoms at rest. Velocities are for the γ ray of 23.87 keV. The splitting has the sign of eQVzz, for the excited level's tabulated quadrupole moment Q of −132 mb (Stone, IAEA, INDC(NDS)-0833, 2021).", "The isomer shift is against CaSnO₃ or SnO₂, from the density at the nucleus by a straight line that is fitted to the measured shifts of 27 sites. How well it ranks similar crystals hasn't been tested.", "Spin–orbit coupling is left out, which can move the gradients at and beside Sn. In our tests it moved some heavy elements' by next to nothing, and Bi's in Bi₂Se₃ by over half.", "Where the asymmetry is near 1, the signs and Vzz's axis say little.", "The remaining notes are on the crystal's structure and ground state.", "Rough estimates, from structures that learned potentials relaxed, put some other structures of this formula higher, and DFT didn't calculate them.", "Nearly all the compounds of Fr from which the hull is built are copies of like elements' compounds, so a missing competing phase is likelier than usual."], "caution": "The crystal's structure or ground state is in some doubt; see the notes after the results.", "structure": {"cell": {"a": 12.401, "b": 9.177, "c": 7.043}, "sites": [["Fr", "8g", 0.1687, 0.3611, 0.25], ["Mg", "4a", 0, 0, 0], ["Sn", "4c", 0, 0.7644, 0.25]], "relaxed_in": "r²SCAN", "starting_structure": "a guess, made by putting other elements into another crystal's structure, with its cell estimated from like compounds, by learned potentials and a fit to DFT's volumes"}, "values": {"sites": {"Sn": {"isomer_shift_mm_per_s": 2.11, "quadrupole_splitting_mm_per_s": 0.32, "Vzz_1e21_V_per_m2": -3.46, "asymmetry": 0.91, "Vzz_axis": "along c"}}}, "ground_state": {"method": "r²SCAN", "program": "dft", "energy_above_hull_meV_per_atom": 1, "magnetic_order": "none"}, "notes_on_the_results": {"notes": ["By Löwdin's projections, Sn's valence shell holds 1.77 s and 4.08 p electrons, of which the p orbital along the axis of Vzz holds 1.36 electrons, and the two across it 1.36 each on average. These counts move charge from anions to cations, so they compare only between sites with like neighbours, and to about 0.03 electron. In our tests an imbalance of under 0.2 electron followed the gradient poorly. In a few test crystals an s electron was worth about +3.6 mm/s of shift, and a p electron −0.4.", "The remaining notes are on the crystal's structure and ground state.", "In r²SCAN, a gap as narrow as this crystal's is often half the real one, or less."]}, "run_times": {"this_property": ["r²SCAN single point with electric field gradients (8 atoms, 90 k-points): 31 s on 4 vCPUs (Intel Xeon).", "r²SCAN single point (8 atoms, 90 k-points): 30 s on 4 vCPUs (Intel Xeon).", "Together these used 4.1 vCPU-minutes."]}}